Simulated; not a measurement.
{"material": "amorphous Al₇₈La₁₂Sr₁₀ oxide", "nominal_atomic_percent": {"Al": 31.84, "La": 4.9, "O": 59.18, "Sr": 4.08}, "how_its_cells_were_made": "The learned potential PET-MAD-S 1.6 cooled 6 melts of about 100 atoms (starting temperature 3400 to 3800 K) at 74 to 83 K/ps, with its pressure corrected to DFT's, to 45% of their starting temperature, and then to 300 K in a few ps. VASP, in r²SCAN+rVV10 without spin, then relaxed each glass's atoms and volume at 0 K. Springs kept the hot anions from pairing. So fast a quench leaves more disorder than a real glass has, and the composition may really crystallise or unmix.", "cell": "Number 5 of 6. One cell's values scatter about the glass's.", "atoms_in_the_cell": {"Al": 31, "La": 5, "O": 58, "Sr": 4}, "structure": {"method": "A learned potential's quench, last relaxed in r²SCAN+rVV10 by our DFT code.", "cubic_cell_side_angstrom": 10.55, "positions_angstrom": {"Al": [[1.4, 8.52, 1.52], [9.72, 5.48, 7.56], [0.69, 2.53, 5.97], [5.99, 8.27, 9.45], [6.32, 1.77, 5.03], [3.06, 6.38, 3.6], [3.68, 7.17, 0.44], [3.98, 10.29, 10.24], [6.61, 8.34, 6.73], [5.67, 7.76, 4.16], [0.48, 8.0, 4.34], [4.61, 5.89, 6.1], [6.66, 7.53, 1.53], [9.47, 6.76, 2.34], [0.02, 10.44, 2.59], [6.53, 5.33, 8.38], [7.93, 4.69, 0.77], [0.85, 0.99, 0.12], [0.38, 4.92, 4.38], [1.14, 10.55, 5.5], [8.52, 9.81, 4.2], [4.31, 10.34, 5.38], [6.25, 0.73, 7.85], [9.6, 8.58, 6.91], [9.62, 0.86, 8.01], [7.9, 2.89, 7.3], [10.2, 3.2, 9.46], [5.55, 2.99, 9.85], [4.71, 1.45, 2.32], [4.31, 9.31, 2.55], [1.9, 2.37, 3.14]], "La": [[2.65, 5.08, 8.31], [7.85, 5.3, 4.84], [2.93, 1.75, 8.09], [8.81, 2.35, 3.21], [5.08, 4.38, 2.36]], "O": [[9.86, 9.68, 8.22], [6.08, 8.82, 2.7], [8.02, 4.79, 7.53], [6.47, 6.47, 3.12], [10.16, 0.06, 4.41], [9.62, 2.78, 7.8], [1.27, 2.64, 9.96], [2.38, 6.72, 9.92], [4.26, 8.68, 9.57], [9.65, 5.28, 3.19], [2.32, 0.2, 9.83], [9.58, 7.17, 7.9], [8.8, 10.47, 2.37], [10.09, 5.62, 5.83], [7.47, 0.65, 4.4], [1.68, 1.57, 4.71], [8.21, 6.5, 1.12], [2.8, 10.21, 6.24], [4.15, 5.31, 4.49], [7.97, 0.99, 7.28], [1.9, 3.44, 6.81], [4.13, 0.15, 3.66], [0.55, 8.75, 5.92], [5.77, 2.35, 0.94], [10.09, 3.27, 4.89], [4.93, 0.81, 9.16], [0.66, 1.5, 2.05], [5.41, 6.92, 0.43], [6.6, 2.5, 8.5], [6.61, 4.6, 10.06], [5.52, 9.08, 5.48], [7.31, 3.11, 5.6], [0.18, 4.88, 8.86], [1.52, 4.06, 3.33], [3.31, 2.48, 2.15], [6.42, 9.51, 8.09], [3.93, 3.48, 9.45], [5.57, 2.38, 3.6], [1.38, 6.52, 4.14], [0.32, 7.15, 1.36], [3.29, 6.74, 6.83], [9.76, 1.23, 9.82], [9.34, 3.79, 0.36], [1.22, 9.14, 3.19], [4.73, 0.0, 1.25], [3.27, 5.99, 1.86], [7.16, 8.73, 0.16], [7.45, 4.06, 2.36], [3.92, 7.92, 3.73], [0.45, 9.84, 0.85], [5.25, 1.08, 6.3], [3.11, 8.63, 1.33], [0.54, 0.98, 6.89], [6.58, 7.09, 8.26], [8.19, 8.76, 5.85], [5.16, 4.85, 7.39], [6.14, 6.8, 5.68], [9.34, 8.01, 3.62]], "Sr": [[9.44, 8.17, 10.04], [7.41, 0.51, 0.44], [1.27, 4.78, 0.95], [2.25, 8.53, 7.99]]}}, "density": {"method": "The volume that VASP's r²SCAN+rVV10 gave after the learned potential's quench.", "known_error": "It was 4% from the measured density (root mean square) in 45 oxide glasses and dense films.", "g_per_cm3": 3.97}, "thermal_conductivity": {"method": "Calculated by the harmonic theory of Allen and Feldman, in r²SCAN+rVV10 without spin, by our plane-wave PAW DFT code. That relaxed the cell's atoms again at its volume, to 0.003 eV/Å, and found its force constants by perturbation theory, at 500 eV and Γ. They were interpolated to 4×4×4 wavevectors, with the long-ranged forces of the Born charges. A mode's diffusivity sums its couplings to the others by the heat flux, and we gave that sum's delta function a Gaussian's standard deviation of 1.4 meV, which is four spacings of the lower half of the modes. The modes have Bose–Einstein statistics, and the structure is frozen at every temperature. Anharmonicity, the long free paths of sound waves, any electrons' heat and a film's interfaces are left out.", "known_error": "It usually reads low, and it failed its check on films. For about 55 bulk oxide glasses at room temperature, it gave a median 0.8 of the measured value, and 0.65 to 1.1 for eight in ten. About a quarter of those were measured as diffusivities, which we multiplied by our own heat capacities. For 19 oxide and nitride films the median was 0.8 too, but that range was 0.5 to 1.6, and it predicted the changes between one laboratory's films no better than assuming none. In–Zn and In–Ga–Zn oxides read 0.45 to 0.75, and no oxide of Hf or Zr could be checked. Other temperatures are nearly unchecked, and the cold values can be much lower still, as Si₃N₄'s was at 100 K.", "at_300_k_w_per_m_k": 1.09, "along_x_y_and_z_at_300_k_w_per_m_k": [1.0, 1.12, 1.14], "by_temperature_w_per_m_k": {"100 K": 0.445, "150 K": 0.679, "200 K": 0.86, "250 K": 0.992, "300 K": 1.09, "400 K": 1.21, "500 K": 1.28, "600 K": 1.33}}, "dielectric_response": {"method": "Perturbation theory in r²SCAN+rVV10 by our DFT code, on a shifted 2×2×2 mesh, with the ions' part from the harmonic modes at Γ. One soft mode can dominate that part in a cell.", "known_error": "These weren't themselves checked against measurements. In 356 oxide cells both constants were a median 2% above those of a method in VASP, whose static constant erred by about 25% against measured oxides. That one was 1.6 to 1.8 times too high for five of nine films with much La or Zr, and only 0.4 to 0.6 of the four highest measured constants, those of Nb₂O₅, SrTa₂O₆, LaLuO₃ and a bismuth borate.", "electronic_dielectric_constant": 3.11, "static_dielectric_constant": 12.1, "mean_born_charges_e": {"Al": 2.73, "La": 3.87, "O": -1.97, "Sr": 2.52}}, "run_times": ["r²SCAN+rVV10 relaxation, perturbation theory with a field and Allen–Feldman sums in our DFT code (98 atoms): 367 s on 16 vCPUs (AMD EPYC)."]}